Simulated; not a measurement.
{"molecule": "SnMe3(NSi2H6)", "what": "The cross section and rate for the ionisation of (disilylamido)trimethyltin by electrons, with its polarisability, in the gas", "formula": "C3H15NSi2Sn", "ligands": {"Me": "methyl", "NSi2H6": "disilylamido"}, "about": "Each species is calculated as one molecule in vacuum, in its lowest form found. Molecules are chosen to fill series, and some have never been made.", "series": ["The ions of SnMe3X, in the gas"], "method": {"structure": "The lowest form found of the neutral, a singlet, from starts that the learned potential OrbMol-v2 proposed. It was relaxed in ωB97X-D3(BJ), in PySCF.", "cross_section": "The binary-encounter-Bethe (BEB) model of Kim and Rudd (Phys. Rev. A 50, 3954), a formula with no fitted constant, on the binding and kinetic energies of Hartree–Fock orbitals from PySCF 2.15.1. Those are in def2-TZVP. The level with the largest share (93%) of the orbital that ωB97X-D3(BJ)'s ion lacks is moved to ωB97M-V's vertical ionisation energy, as is any that lies above that, and the others keep Hartree–Fock's energies, which are often too deep. The rates depend strongly on those levels, so they're rougher than the peak. It's the total over all the ions that a collision gives, but leaves out excitation followed by autoionisation. Orbitals of like energies are listed together. Atoms beyond Ne have that basis uncontracted, and SBKJC core potentials, after Huo and Kim (Chem. Phys. Lett. 319, 576). Ionisation from those cores is left out.", "on_G₀W₀'s_levels": "The same sum, on ωB97X-D3(BJ)'s orbitals in that basis, with their binding energies from PySCF's G₀W₀ (density-fitted, by analytic continuation), and with no level moved. Each estimates a band of the photoelectron spectrum, without spin–orbit coupling, though beyond about 20 eV a real band often breaks up into satellites. Levels that DFT puts deeper than 40 eV only keep DFT's energies, and are marked so. A level's make-up is Löwdin's, in the free atoms' orbitals.", "dipole_and_polarisability": "ωB97M-V without its VV10 term, in PySCF, with all electrons in x2c-TZVPPall and diffuse functions. The polarisability is the electronic part alone, from the dipole in small static fields."}, "checks_against_measurements": ["On 13 measured peak cross sections of main-group molecules (etchants, CO2 and halides of Si, Ga, Ge and Sn), BEB on Hartree–Fock's levels is off by a mean of 1.54 Å² (20.6%), and it misses the limits that were set beforehand (20% in values, 50% in their differences, and 85% of those with the right sign). Its mean signed error is -9.8%, and its largest is 3.71 Å². Its differences between related molecules are 38% off, and 10 of the 11 that are clearly not zero have the right sign. On those 13, BEB on G₀W₀'s levels is off by 22.7%, and misses the limits too. On 7 more (alcohols, oxides of nitrogen and C2H2), which are too few to judge, the two are off by 12.5% and 20.6%, or 16.1% and 19.5% with a rough value for SiMe4.", "The rates, and the cross sections away from the peak, aren't checked.", "On 240 measured photoelectron bands up to 20 eV, of 50 small closed-shell molecules with no metal (matched in order), G₀W₀ is off by a mean of 0.24 eV (1.6%) and at most 1.0 eV, which passes the limit of 3% that was set beforehand. On 58 measured first bands of closed shells, many with heavy atoms, G₀W₀ is off by a mean of 0.15 eV (1.3%) and at most 0.5 eV, which passes the limit of 3% that was set beforehand. Radicals' aren't checked.", "On 16 measured polarisabilities (of hydrides, halides, three metallocenes and OsO4), ωB97M-V is off by a mean of 0.31 Å³ (3.6%), which passes the limit of 6% that was set beforehand, as do its trends. It had no case like this one, so this counts as unchecked."], "vertical_ionisation_energy_eV": {"ωB97M-V": 8.9, "PBE0-D3(BJ)": 8.56, "r²SCAN-D4": 8.39, "B2GP-PLYP-D3(BJ)": 8.89, "CCSD(T)": 8.98}, "Hartree–Fock_orbitals_[binding_eV,kinetic_eV,electrons]": [[10.1, 33.1, 2, "moved to the ionisation energy"], [11.0, 26.3, 2], [11.4, 25.0, 2], [11.8, 28.0, 2], [12.5, 18.2, 2], [12.8, 14.9, 2], [13.9, 20.0, 4], [14.3, 28.2, 2], [15.0, 25.5, 6], [15.4, 23.7, 6], [16.7, 19.9, 2], [18.5, 15.1, 2], [19.8, 14.7, 2], [25.2, 32.6, 4], [25.8, 30.3, 2], [29.8, 44.7, 2], [305.3, 435.9, 6], [422.2, 601.9, 2]], "BEB_cross_section_Å²": {"10 eV": 0.19, "12 eV": 0.741, "15 eV": 2.87, "20 eV": 8.34, "30 eV": 15.9, "50 eV": 21.6, "70 eV": 22.4, "100 eV": 21.3, "200 eV": 16.3, "500 eV": 9.31, "1000 eV": 5.57}, "its_peak": {"eV": 68, "Å²": 22.4}, "BEB_rate_coefficient_for_Maxwellian_electrons_m³_per_s": {"kT = 2 eV": {"value": 5.1e-16, "with_the_methods'_highest_and_lowest_ionisation_energies": [5e-16, 6.1e-16]}, "kT = 3 eV": {"value": 4.3e-15, "with_the_methods'_highest_and_lowest_ionisation_energies": [4.3e-15, 4.7e-15]}, "kT = 5 eV": {"value": 2.9e-14, "with_the_methods'_highest_and_lowest_ionisation_energies": [2.9e-14, 3.1e-14]}, "kT = 10 eV": {"value": 1.6e-13, "with_the_methods'_highest_and_lowest_ionisation_energies": [1.6e-13, 1.6e-13]}}, "on_G₀W₀'s_levels": {"G₀W₀_levels_[binding_eV,kinetic_eV,electrons,make-up]": [[9.3, 34.8, 2, "55% N 2p, 24% H 1s"], [10.5, 27.3, 2, "70% C 2p"], [10.7, 25.4, 2, "56% C 2p"], [11.1, 28.7, 2, "37% N 2p, 32% H 1s"], [11.9, 18.8, 2, "58% H 1s, 31% Si 3p"], [12.2, 15.0, 2, "60% H 1s, 36% Si 3p"], [12.9, 20.7, 2, "36% H 1s, 25% Si 3p"], [13.0, 19.8, 2, "34% Si 3p, 33% H 1s"], [13.2, 28.5, 2, "43% N 2p, 24% H 1s"], [14.1, 26.0, 6, "58% C 2p, 38% H 1s"], [14.5, 23.7, 6, "56% C 2p, 34% H 1s"], [15.5, 20.3, 2, "28% C 2p, 22% H 1s"], [17.0, 16.0, 2, "33% H 1s, 27% Si 3s"], [18.1, 14.3, 2, "41% Si 3s, 30% H 1s"], [22.2, 33.5, 4, "52% C 2s, 39% H 1s"], [22.6, 30.7, 2, "50% C 2s, 35% H 1s"], [25.1, 44.0, 2, "61% N 2s"], [279.4, 435.5, 6, "99% C 1s", "DFT's"], [391.1, 601.4, 2, "100% N 1s", "DFT's"]], "BEB_cross_section_Å²": {"10 eV": 0.103, "12 eV": 0.891, "15 eV": 3.81, "20 eV": 10.1, "30 eV": 18.3, "50 eV": 24.1, "70 eV": 24.7, "100 eV": 23.4, "200 eV": 17.8, "500 eV": 10.1, "1000 eV": 6.0}, "its_peak": {"eV": 66, "Å²": 24.7}, "BEB_rate_coefficient_for_Maxwellian_electrons_m³_per_s": {"kT = 2 eV": 6e-16, "kT = 3 eV": 5.2e-15, "kT = 5 eV": 3.5e-14, "kT = 10 eV": 1.8e-13}, "agreement": "Its first level, at 9.30 eV, is 4% above ωB97M-V's vertical ionisation energy. Its peak is 11% above that on Hartree–Fock's levels, and its rate at kT = 3 eV is 21% above theirs."}, "in_ωB97M-V": {"dipole_moment_D": 2.38, "mean_polarisability_Å³": 20.2}, "atoms_in_ωB97X-D3(BJ)_Å": "Sn 0.000 0.000 0.000; C 1.152 -0.988 -1.487; H 1.070 -2.081 -1.386; H 2.211 -0.707 -1.393; H 0.800 -0.700 -2.488; C 0.694 -0.396 1.969; H 0.114 0.193 2.696; H 0.587 -1.463 2.217; H 1.754 -0.121 2.060; C -2.085 -0.359 -0.217; H -2.657 0.216 0.526; H -2.300 -1.428 -0.070; H -2.426 -0.071 -1.222; Si -1.110 2.993 -0.680; N 0.241 2.010 -0.312; Si 1.817 2.663 -0.178; H -0.653 4.400 -0.859; H -2.137 2.968 0.400; H -1.796 2.560 -1.931; H 2.761 1.543 0.105; H 1.943 3.653 0.929; H 2.267 3.340 -1.426", "run_times": ["ωB97X-D3(BJ) relaxations of a neutral species, with its vibrations, and its single points in four functionals and with spin–orbit coupling, and its ions at that structure, its Hartree–Fock orbitals and its dipole in small fields, in PySCF (22 atoms): 1,072 s on 8 vCPUs (AMD EPYC).", "ωB97X-D3(BJ) single points of a neutral and its cation, with the neutral's Hartree–Fock orbitals and G0W0 levels, in PySCF (22 atoms): 135 s on 8 vCPUs (AMD EPYC)."]}